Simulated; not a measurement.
{"step": "SiH2F2* → SiHF2* + H*", "face": "Mo(111)", "about": "Part of a network of reactions for the thermal atomic layer deposition of Mo on itself. The slab was cut from the crystal at rev-vdW-DF2's lattice (a = 3.149 Å), and is 9.7 Å thick, with its lowest 50% of atoms held. In rev-vdW-DF2 its surface energy is 8% above that of the lowest face that was tried, (110). In rev-vdW-DF2's tests of this slab with Cl, CO and an adatom, a finer k-mesh than the energies' moved an energy of adsorption by up to 0.03 eV (1.5%), a wider cell (where the site was the same) by 0.010 eV (0.6%), and more held layers by 0.06 eV (3.7%), where the percentages are of those energies' mean size.", "method": "Plane-wave PAW DFT in our DFT code. rev-vdW-DF2 made the structures and vibrations, from starts that learned potentials proposed, and r²SCAN+rVV10, optB88-vdW and RPBE are single points on those structures. optB88-vdW is close kin to rev-vdW-DF2, so their agreement shows little, and RPBE has no dispersion, so it binds large fragments too weakly. A star marks what is adsorbed. Each fragment is alone in its cell on a clean face, where a film that grows is crowded and rough. Energies are electronic, with no zero-point energy unless they say so. The slab is Mo84, with its lowest 42 atoms held, in a cell of 1.20 nm² by 27.5 Å, with a dipole correction. Its k-mesh is 2×2 shifted for structures and 3×3 shifted for energies, which are extrapolated from a Gaussian smearing of 0.2 eV. Each energy had a search for lower electronic states. rev-vdW-DF2's also tested for a magnet, and the other methods have spin only where it found one. Wavenumbers are with the slab held still, so by the reduced mass the stretch of a bond to one of its atoms is too low, by up to about half where that atom is much the lighter. Reactants and products are each at their lowest found, and apart, from runs that aren't among those timed here. For a metal complex that any cycle doses, a whole silane, H2, O2, O3 and N2O, that is only among the forms in which it lands from the gas. Free molecules and solids were relaxed in rev-vdW-DF2 too, in cells and meshes of their own, and each method has one cutoff for them and the slab. Atoms count as bonded within 1.22 times the sum of their covalent radii plus 0.1 Å, and hollows of different stacking aren't told apart.", "search": "The learned potential PET-MAD began 18 scans and 40 guesses with the bonds half made, and refined the lowest, which it also tried at 24 other places. Another learned potential climbed from 32 copies of the lowest tops. DFT tried 3 of the lowest paths, and a lower one may exist. Moves between sites and conformers are taken to be faster than the step. One calculator jumped between all these structures, which is the likely cause of any warning on its trajectory's energy.", "known_errors": ["Against 15 barriers of small molecules on Ru, Rh, Ir and NiAl, derived from measurements (three are those of functionals that match molecular beams, one of them RPBE), the mean absolute error was 0.41 eV (46% of the mean size) in rev-vdW-DF2, 0.50 (55%) in r²SCAN+rVV10, 0.35 (39%) in optB88-vdW and 0.16 (18%) in RPBE. On average rev-vdW-DF2 put the 7 from the gas 0.56 eV (77%) too low, the 5 splittings on the surface 0.29 eV (31%) too low and the 3 recombinations 0.28 eV (22%) too high. In rev-vdW-DF2, 29 differences between them of over 0.2 eV (0.87 on average) were 58% off, and 86% had the right sign. So rev-vdW-DF2 missed our pass mark (0.2 eV and 25%, with differences under 50% off and 85% right in sign). RPBE met it. Trends between faces are barely tested. No measured case had a halogen, a precursor or a large ligand, or was on Mo or a silicide.", "A random 162 steps were searched again on PET-MAD alone, about three times as hard and from another seed. In rev-vdW-DF2 its top was over 0.1 eV lower (about 14% of a typical barrier) in 24, and that much higher in 11. Only 10 of the lower ones were converged saddles that lead to the products, and those were at most 0.5 eV lower.", "As a test of the program alone, VASP made r²SCAN+rVV10 single points on the same structures for 1099 steps of smaller fragments without spin. Its barriers differed from our DFT code's by a mean 0.004 eV (0.6% of their mean size), and by at most 0.03."], "outcome": "The top is a saddle that was converged on DFT's forces, with a negative curvature along its mode. DFT relaxations from its two sides gave the structures before and after it. Those could stop at 0.05 eV/Å, so either may be a shelf and no true minimum.", "top_above_the_reactants_eV": {"rev-vdW-DF2": 0.07, "r²SCAN+rVV10": 0.08, "optB88-vdW": 0.07, "RPBE": 0.08, "range": "0.01 eV, of values near zero (0.01 eV without RPBE)"}, "top_above_the_free_molecule_eV": {"rev-vdW-DF2": -1.38, "r²SCAN+rVV10": -1.65, "optB88-vdW": -1.34, "RPBE": -0.77, "range": "0.88 eV, 68% of their mean size (0.31 eV without RPBE)", "signs": "agree"}, "reaction_energy_eV": {"rev-vdW-DF2": -1.18, "r²SCAN+rVV10": -1.41, "optB88-vdW": -1.07, "RPBE": -1.03, "range": "0.38 eV, 32% of their mean size (0.34 eV without RPBE)", "signs": "agree"}, "rates": {"about": "By transition-state theory, at kT/h over the highest in free energy of the top and the two sides, with no tunnelling, diffusion or count of equivalent paths. Where two fragments meet, a constant is per site, and is to be multiplied by both coverages. The adsorbate's atoms vibrate harmonically on a rigid slab, with imaginary modes and those under 50 cm⁻¹ raised to that, which understates the entropy of what is loosely bound.", "°C": [200, 300, 400], "forward": {"rev-vdW-DF2_zero_point_change_to_the_top_eV": -0.04, "rev-vdW-DF2_prefactor_over_the_top_at_300_°C_per_s": "8.4e+12", "log10_rate_constant_per_s": {"rev-vdW-DF2": [12.6, 12.7, 12.7], "r²SCAN+rVV10": [12.4, 12.6, 12.7], "optB88-vdW": [12.6, 12.7, 12.8], "RPBE": [12.4, 12.6, 12.7], "range": [0.2, 0.1, 0.1], "range_without_RPBE": [0.2, 0.1, 0.1]}}, "backward": {"rev-vdW-DF2_zero_point_change_to_the_top_eV": -0.03, "rev-vdW-DF2_prefactor_over_the_top_at_300_°C_per_s": "2.2e+13", "log10_rate_constant_per_s": {"rev-vdW-DF2": [0.2, 2.6, 4.2], "r²SCAN+rVV10": [-2.3, 0.5, 2.4], "optB88-vdW": [1.5, 3.6, 5.1], "RPBE": [1.7, 3.8, 5.3], "range": [4.0, 3.3, 2.9], "range_without_RPBE": [3.8, 3.1, 2.7]}}, "from_the_gas": {"about": "Of an ideal gas that is trapped at every collision, and then either leaves or takes this step, on 15 sites a nm².", "collisions_per_site_and_s_at_10_Pa": [9800.0, 8900.0, 8200.0], "log10_chance_per_collision": {"rev-vdW-DF2": [0.0, 0.0, 0.0], "r²SCAN+rVV10": [0.0, 0.0, 0.0], "optB88-vdW": [0.0, 0.0, 0.0], "RPBE": [0.0, 0.0, 0.0], "range": [0.0, 0.0, 0.0], "range_without_RPBE": [0.0, 0.0, 0.0]}}}, "in_rev-vdW-DF2": {"apart": {"SiH2F2*": "F to 1 Mo; Si to 3 Mo; H to 1 Mo (×2)", "SiHF2*": "F to 1 Mo (×2); Si to 6 Mo; H to 1 Mo", "H*": "H to 2 Mo"}, "along_the_path": {"before": {"eV_against_the_top_on_the_structures_mesh": -0.07, "parting_Si2–H4_Å": 1.75, "bonded": "F to 1 Mo; Si to 3 Mo; H to 1 Mo (×2)"}, "top": {"eV_against_the_top_on_the_structures_mesh": 0.0, "parting_Si2–H4_Å": 2.29, "bonded": "F to 1 Mo; Si to 3 Mo; H to 1 Mo (×2)"}, "after": {"eV_against_the_top_on_the_structures_mesh": -0.84, "parting_Si2–H4_Å": 4.29, "bonded": "F to 1 Mo; Si to 3 Mo; H to 1 Mo; H to 2 Mo"}}, "at_the_top": {"bonds_to_the_slab_Å": {"F1–Mo(s)": [2.43], "Si2–Mo(s)": [2.46, 2.82, 2.98], "H3–Mo(s)": [1.92], "H4–Mo(s)": [1.8]}, "own_bonds_Å": {"F1–Si2": 1.69, "Si2–H3": 1.67, "Si2–F5": 1.61}, "bader_charge_e": -0.85, "bader_charges_e": {"F1": -0.86, "Si2": 1.84, "H3": -0.59, "H4": -0.38, "F5": -0.86}, "work_function_eV": {"clean": 4.27, "with_it": 4.78}, "d_band_centre_of_the_bonded_atoms_when_clean_eV": -0.12, "largest_move_of_a_slab_atom_Å": 0.12, "wavenumbers_cm-1": "308i 58 83 137 160 195 277 336 483 619 645 831 1255 1338 1547", "structure_Å": "F1 0.00 0.00 2.19; Si2 -0.50 1.52 1.65; H3 -2.15 1.30 1.83; H4 1.66 2.27 1.59; F5 -0.43 2.40 3.00; Mo(s) 0.54 -1.08 0.08; Mo(s) -0.28 1.38 -0.79; Mo(s) 1.38 3.22 0.09; Mo(s) -2.85 1.81 0.12"}}, "doubts": ["Some of these results are doubtful; see the notes after them."], "notes_on_the_results": {"doubts": ["On PET-MAD the molecule broke as it landed in 65 of 112 tries, so it probably also has a faster way to split than this one."]}, "run_times": ["a search for a fragment's poses with the learned potential PET-MAD (89 atoms): 1,145 s on 16 vCPUs (Intel Xeon).", "a search for a step's saddles with the learned potential PET-MAD (89 atoms): 786 s on 16 vCPUs (AMD EPYC).", "rev-vdW-DF2 search for a saddle and its ends in our DFT code, with the learned potential PET-MAD choosing the steps (89 atoms): 1,926 s on 16 vCPUs (Intel Xeon).", "rev-vdW-DF2 relaxation of a slab in our DFT code (84 atoms): 71 s on 16 vCPUs (Intel Xeon).", "rev-vdW-DF2 single point on a slab in our DFT code, with a search for lower electronic states, 3 runs (84 to 89 atoms): 73 to 1,031 s each on 16 vCPUs (AMD EPYC, Intel Xeon).", "r²SCAN+rVV10 single point on a slab in our DFT code, with a search for lower electronic states, 2 runs (84 to 89 atoms): 220 to 897 s each on 16 vCPUs (AMD EPYC, Intel Xeon).", "optB88-vdW single point on a slab in our DFT code, with a search for lower electronic states, 2 runs (84 to 89 atoms): 70 to 94 s each on 16 vCPUs (AMD EPYC).", "RPBE single point on a slab in our DFT code, with a search for lower electronic states, 2 runs (84 to 89 atoms): 64 to 80 s each on 16 vCPUs (AMD EPYC).", "searches for saddles and their ends with a learned potential, and not DFT (89 atoms): 35 s on one shared H100.", "rev-vdW-DF2 force constants of an adsorbate by finite differences in our DFT code (89 atoms): 3,275 s on 16 vCPUs (Intel Xeon)."]}